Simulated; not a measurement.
{"title": "an adsorbed CuBr taking Br from the terrace, and leaving as CuBr₂, on Cu(111) with 4 Br on the cell's terrace", "sort": "a metal adatom's uptake of a ligand, and its desorption", "process": "chemical etching, by neutral molecules or atoms in a vacuum, with no ions, light or solvent", "equation": "*CuBr + *Br → CuBr₂(g)", "notation": "A star marks an atom or group that is bound to the metal, and (g) one molecule in the gas. The adatom is written with every ligand that touches it, whether or not that also touches the terrace.", "surface": "Cu(111), with one Cu adatom as *CuBr, and 4 further Br on the terrace in each cell (4.6 per nm²). A learned potential relaxed 180 arrangements, and DFT 3 of the lowest that have just those ligands on the adatom, a further Br near it and a whole terrace. The lowest that kept those ligands and the terrace in DFT is used, and another form may be lower.", "series": [{"series": "A metal's adatom takes a ligand from the terrace and desorbs (the element that it takes: Br; the atoms of that element that it already has: 1; its other ligands, which are O atoms: 0; the atoms of that element on the cell's terrace: 4)", "what_changes": "the metal and its face", "here": "Cu on Cu(111)"}, {"series": "A metal's adatom takes a ligand from the terrace and desorbs (the metal and its face: Cu on Cu(111); the atoms of that element that it already has: 1; its other ligands, which are O atoms: 0; the atoms of that element on the cell's terrace: 4)", "what_changes": "the element that it takes", "here": "Br"}, {"series": "A metal's adatom takes a ligand from the terrace and desorbs (the metal and its face: Cu on Cu(111); the element that it takes: Br; the atoms of that element that it already has: 1; its other ligands, which are O atoms: 0)", "what_changes": "the atoms of that element on the cell's terrace", "here": 4}], "method": {"slab": "The slab was cut from the bulk crystal, with 4 atomic layers. The lowest 2 are held at the bulk's places. For this record DFT relaxed all but the 32 held atoms of the slab's 70 (Cu₆₅Br₅), in a periodic cell of 10.07 by 10.07 Å at 120° (0.88 nm²) that is 22.5 Å high.", "dft": "Plane-wave PAW DFT, with a cutoff of 510 eV (around which the plane waves fade out), a 4×4 mesh of k-points shifted from Γ by 0.5 and 0.5 of a step, Gaussian smearing of 0.2 eV and a dipole correction. Each gas is one molecule in a box, at the same cutoff. Structures were converged on r²SCAN+rVV10's own forces, to 0.03 eV/Å unless a doubt says otherwise, by our optimiser, in which a learned potential only chooses the next point. Each energy is then a single point with a search for lower electronic states, magnetic ones included. The values in rev-vdW-DF2 and RPBE are such single points on r²SCAN+rVV10's structures, and not those methods' own minima or saddles. RPBE has no dispersion term, so can put a state that dispersion binds, as it does a large adsorbed molecule, far too high.", "search": "Paths were searched with the potential PET-MAD (PET-MAD-S 1.6, learned from r²SCAN without spin), with D3(BJ) added. From 6 choices of reacting atoms it relaxed 384 poses with the bonds half made, tried to climb from 20 of them to saddles, and drove the bonds from 40 other starts, and found 50 paths, repeats included. The choices were of these sorts: with Br pulled along the terrace; with Br pulled off the terrace. 3 of the lowest paths were then tried in DFT. The record gives the lowest, preferring those without side reactions. Each saddle has a negative curvature in DFT, and was followed down on both sides. A lower path, or another reaction altogether, may exist. Beside those counts, a second search from 55 new starts, with another learned potential, offered DFT no further path. Lastly, a learned potential tried 43 hops, turns and uptakes, in search of a lower route, with any minima that the terrace's symmetry or an exchange of like atoms relates taken as one. That gave none.", "zero_point_terms": "They are harmonic, from the vibrations of 8 atoms at and around the reacting bonds, with all the others held.", "warnings": "The optimiser's points go through the program's interface for dynamics, which can warn of a trajectory's energy whenever the search jumps to an unrelated structure. A real change of electronic state at a given structure shows against its single point, and is then listed as a doubt."}, "known_errors": ["This sort of step hasn't been checked against measurements. In a related check of 14 measured bonds of H, O, Cl and I atoms to metals, r²SCAN+rVV10 overbound by a mean 12% (28% in the four with a halogen), where RPBE erred by 5%.", "In 25 such steps whose site and path were searched again, from other seeds and harder, the barrier moved by a mean 0.09 eV (16%). It fell by 0.1 to 0.2 eV in four, and rose by 0.1 to 0.5 eV in six. ", "Energies are electronic ones, extrapolated to no smearing, with no zero-point, thermal or entropy terms and no spin–orbit coupling. They hold for this slab and coverage, and the slab's size wasn't varied for this case.", "The adatom stands for one that a step edge, an ion or earlier etching has supplied, and the cost of making it isn't included. Real metals often etch through a thicker reacted layer, or as dimers and trimers, which weren't calculated."], "doubts": ["The leaving molecule has an open shell, for which semilocal DFT without spin–orbit coupling is less sure. That bears only on the energies to the gas."], "reacting_bonds": {"mechanism_searched": "The adatom binds one more Br, which may also stay bound to the terrace. The path ends at the adsorbed CuBr₂, if that has a minimum, and the desorption is then given only as an energy.", "bonds_to_form": ["Cu65–Br67"], "bonds_free_to_break_or_stay": ["Cu54–Br67", "Cu55–Br67"]}, "outcome": "One saddle was found on the path. The step's largest rise is from the path's end to the products apart. The barrier's saddle is that of the approach across the terrace, with the new bond's atoms still 3.4 Å apart. At the path's end the new ligand is on 1 terrace atom.", "values": [{"quantity": "barrier", "definition": "The energy of the saddle less that of the surface before the step.", "eV": {"r²SCAN+rVV10": 0.1, "rev-vdW-DF2": 0.09, "RPBE": 0.09}, "agreement": "The slab's 2 methods with dispersion span 0.01 eV.", "zero_point_term_to_add_eV": {"r²SCAN+rVV10": -0.01}}, {"quantity": "reverse barrier", "definition": "The energy of the saddle less that of the path's end.", "eV": {"r²SCAN+rVV10": 0.46, "rev-vdW-DF2": 0.46, "RPBE": 0.47}, "agreement": "The slab's 2 methods with dispersion span 0.00 eV, or 0% of r²SCAN+rVV10's value.", "zero_point_term_to_add_eV": {"r²SCAN+rVV10": -0.01}}, {"quantity": "largest rise", "definition": "Each method's own largest rise from one state to a later one, between the reactants and the products, among the states that it calculated. In r²SCAN+rVV10 it's from the path's end to the products apart.", "eV": {"r²SCAN+rVV10": 3.41, "rev-vdW-DF2": 2.89, "RPBE": 1.46}, "agreement": "The slab's 2 methods with dispersion span 0.52 eV, or 15% of r²SCAN+rVV10's value.", "zero_point_term_to_add_eV": {"r²SCAN+rVV10": -0.02}}, {"quantity": "reaction energy", "definition": "The energy of the products apart less that of the surface before the step. It's negative where the step releases energy. The surface after is the lowest of 3 relaxed forms.", "eV": {"r²SCAN+rVV10": 3.05, "rev-vdW-DF2": 2.53, "RPBE": 1.08}, "agreement": "The slab's 2 methods with dispersion agree on the sign, and span 0.52 eV, or 17% of r²SCAN+rVV10's value. RPBE, without dispersion, has the same sign as r²SCAN+rVV10.", "zero_point_term_to_add_eV": {"r²SCAN+rVV10": -0.02}}, {"quantity": "reaction energy before anything leaves", "definition": "The energy of the path's end less that of the surface before the step. The path's end may not be the adsorbed product's lowest form.", "eV": {"r²SCAN+rVV10": -0.36, "rev-vdW-DF2": -0.37, "RPBE": -0.39}, "agreement": "The slab's 2 methods with dispersion agree on the sign, and span 0.01 eV, or 3% of r²SCAN+rVV10's value. RPBE, without dispersion, has the same sign as r²SCAN+rVV10.", "zero_point_term_to_add_eV": {"r²SCAN+rVV10": 0.0}}, {"quantity": "desorption energy of what leaves", "definition": "The energy of the products apart less that of the path's end. It includes the surface's relaxation afterwards, and no barrier to it was searched for. The path's end may not be the adsorbed product's lowest form.", "eV": {"r²SCAN+rVV10": 3.41, "rev-vdW-DF2": 2.89, "RPBE": 1.46}, "agreement": "The slab's 2 methods with dispersion agree on the sign, and span 0.52 eV, or 15% of r²SCAN+rVV10's value. RPBE, without dispersion, has the same sign as r²SCAN+rVV10.", "zero_point_term_to_add_eV": {"r²SCAN+rVV10": -0.02}}, {"quantity": "reaction energy to the lowest adsorbed product found", "definition": "The energy of the lowest adsorbed product of a separate search, to which no path was calculated, less that of the surface before the step. In it the adatom is on 4 terrace atoms, and has Br at 2.29 Å (on 1 terrace atom) and Br at 2.31 Å (on 2 terrace atoms).", "eV": {"r²SCAN+rVV10": -0.53, "rev-vdW-DF2": -0.52, "RPBE": -0.58}, "agreement": "The slab's 2 methods with dispersion agree on the sign, and span 0.01 eV, or 2% of r²SCAN+rVV10's value. RPBE, without dispersion, has the same sign as r²SCAN+rVV10."}, {"quantity": "desorption energy from the lowest adsorbed product found", "definition": "The energy of the products apart less that of this adsorbed product. No barrier to it was searched for.", "eV": {"r²SCAN+rVV10": 3.58, "rev-vdW-DF2": 3.05, "RPBE": 1.66}, "agreement": "The slab's 2 methods with dispersion agree on the sign, and span 0.53 eV, or 15% of r²SCAN+rVV10's value. RPBE, without dispersion, has the same sign as r²SCAN+rVV10."}], "rate_constants": {"about": "log₁₀ of rates in s⁻¹ over one saddle at one site, by harmonic transition-state theory. Each takes its method's energies, and r²SCAN+rVV10's quantum vibrations of the atoms that the zero-point terms cover, with those under 50 cm⁻¹ raised to that. The spread is that of the methods with dispersion. It isn't the whole error, since tunnelling, other paths, anharmonic motion and the other atoms' entropy are left out. None is given where a barrier is too low for the theory, or from a molecule that the method binds by under 3kT. They haven't been checked against measurements, and aren't rates of growth or etching.", "tables": [{"of": "From the surface before the step over the saddle. The products lie above this saddle, so the whole step can be far slower.", "rates": [{"celsius": 25, "log10_per_second": {"r²SCAN+rVV10": 11.0, "rev-vdW-DF2": 11.1, "RPBE": 11.2}, "spread_in_decades": 0.1}, {"celsius": 250, "log10_per_second": {"r²SCAN+rVV10": 11.7, "rev-vdW-DF2": 11.7, "RPBE": 11.8}, "spread_in_decades": 0.0}, {"celsius": 600, "log10_per_second": {"r²SCAN+rVV10": 12.0, "rev-vdW-DF2": 12.1, "RPBE": 12.1}, "spread_in_decades": 0.1}]}, {"of": "Backwards from the path's end over the saddle.", "rates": [{"celsius": 25, "log10_per_second": {"r²SCAN+rVV10": 4.7, "rev-vdW-DF2": 4.7, "RPBE": 4.5}, "spread_in_decades": 0.0}, {"celsius": 250, "log10_per_second": {"r²SCAN+rVV10": 8.0, "rev-vdW-DF2": 8.0, "RPBE": 7.9}, "spread_in_decades": 0.0}, {"celsius": 600, "log10_per_second": {"r²SCAN+rVV10": 9.8, "rev-vdW-DF2": 9.8, "RPBE": 9.7}, "spread_in_decades": 0.0}]}]}, "notes": ["In the surface after the step the other adsorbed Br atoms are in the lowest arrangement that was relaxed for this record, so the energies to the gas include their rearranging.", "rev-vdW-DF2's values are less sure, since the program warned of the leaving gas (fractionally occupied shell)."], "states": {"about": "All of these are r²SCAN+rVV10's, unless a key names another method. An atom's number is its place in the cell, and a bonded neighbour is any atom within about 1.3 times the sum of the covalent radii, which at a saddle can be a mere contact. Energies count from the surface before the step, with any arriving gas far away. An imaginary wavenumber is from DFT's curvature along a direction that the optimiser's model gave, so its size is a lower limit. Atoms' moments are Hirshfeld's. Where a molecule has no bound empty level, its LUMO is a state of its box. A d band's centre is taken from 10 eV below the Fermi level to 5 eV above. The dipole is the whole cell's, and is positive where its positive end is on top.", "in_order": [{"state": "the surface before the step", "is": "a minimum", "energy_eV": 0.0, "lengths_Å": {"Cu65–Br67": 4.26, "Cu54–Br67": 2.43, "Cu55–Br67": 2.41}, "bonded_neighbours_Å": {"Cu54": "Br67 2.43, 9 Cu at 2.46 to 2.61", "Cu55": "Br67 2.41, 9 Cu at 2.46 to 2.61", "Cu65": "Br66 2.32, Cu53 2.34, Cu52 2.34, Cu49 2.44", "Br67": "Cu55 2.41, Cu54 2.43"}, "bader_charges_e": {"Cu54": 0.13, "Cu55": 0.12, "Cu65": 0.28, "Br67": -0.43}, "work_function_eV": 5.17, "d_band_centres_from_the_fermi_level_eV": {"Cu54": -2.81, "Cu55": -2.82, "Cu65": -2.28}, "dipole_e_Å": -0.1}, {"state": "the path's start", "is": "a minimum", "energy_eV": 0.0, "lengths_Å": {"Cu65–Br67": 4.3, "Cu54–Br67": 2.44, "Cu55–Br67": 2.41}}, {"state": "the saddle", "is": "a saddle", "energy_eV": 0.1, "lengths_Å": {"Cu65–Br67": 3.38, "Cu54–Br67": 2.46, "Cu55–Br67": 2.43}, "angles_deg": {"Cu54–Br67–Cu65": 50, "Cu55–Br67–Cu65": 112}, "imaginary_wavenumber_per_cm": 29, "bonded_neighbours_Å": {"Cu54": "10 Cu at 2.45 to 2.62, Br67 2.46", "Cu55": "Br67 2.43, 9 Cu at 2.48 to 2.62", "Cu65": "Cu53 2.30, Cu49 2.37, Cu54 2.60, Cu52 2.81, Br66 2.35", "Br67": "Cu55 2.43, Cu54 2.46"}, "bader_charges_e": {"Cu54": 0.11, "Cu55": 0.11, "Cu65": 0.32, "Br67": -0.44}, "work_function_eV": 5.08, "dipole_e_Å": -0.06, "other_bonds_since_the_reactants": "Cu52–Br66 formed, and Cu52–Cu65 parted"}, {"state": "the path's end", "is": "a minimum", "energy_eV": -0.36, "lengths_Å": {"Cu65–Br67": 2.3, "Cu54–Br67": 2.46, "Cu55–Br67": 3.69}, "bonded_neighbours_Å": {"Cu54": "Br67 2.46, 9 Cu at 2.50 to 2.56", "Cu55": "9 Cu at 2.46 to 2.56", "Cu65": "Br66 2.29, Br67 2.30, Cu53 2.44, Cu49 2.49", "Br67": "Cu65 2.30, Cu54 2.46"}, "bader_charges_e": {"Cu54": 0.12, "Cu55": 0.02, "Cu65": 0.47, "Br67": -0.43}, "work_function_eV": 5.16, "dipole_e_Å": -0.09, "other_bonds_since_the_reactants": "Cu49–Br69, Cu52–Br66 and Cu62–Br70 formed, and Cu52–Cu65, Cu56–Br66 and Cu62–Br69 parted"}, {"state": "the surface after the step", "is": "a minimum", "bonded_neighbours_Å": {"Cu54": "9 Cu at 2.46 to 2.54", "Cu55": "9 Cu at 2.47 to 2.54"}, "bader_charges_e": {"Cu54": 0.0, "Cu55": 0.0}, "work_function_eV": 5.02, "dipole_e_Å": -0.03}, {"state": "the leaving gas", "is": "a molecule of CuBr₂", "lengths_Å": {"Cu65–Br67": 2.17}, "bonded_neighbours_Å": {"Cu65": "Br66 2.17, Br67 2.17", "Br67": "Cu65 2.17"}, "bader_charges_e": {"Cu65": 0.71, "Br67": -0.36}, "moments_muB": {"molecule": 1.0, "Cu65": 0.43, "Br66": 0.29, "Br67": 0.29}, "homo_lumo_gap_eV": {"r²SCAN+rVV10": 0.33}}]}, "structures": {"about": "Positions in Å of the reacting groups and the atoms that hold them, with the vacuum along +z. The minima and saddles are r²SCAN+rVV10's. The slab is periodic in its plane, so two bonded atoms may be printed a cell apart.", "the path's start": "Cu49 0.04 5.79 12.15; Cu52 1.25 3.61 12.03; Cu53 2.53 5.84 12.03; Cu54 1.26 7.93 12.18; Cu55 -0.04 10.20 12.14; Cu56 3.74 3.66 12.26; Cu65 1.49 4.96 13.93; Br66 3.34 3.82 14.74; Br67 0.68 9.17 14.20", "the saddle": "Cu49 -0.02 5.81 12.04; Cu52 1.27 3.68 12.22; Cu53 2.57 5.83 11.96; Cu54 1.26 7.89 12.27; Cu55 -0.03 10.18 12.16; Cu56 3.76 3.64 12.18; Cu65 1.39 5.90 13.94; Br66 2.34 3.85 14.59; Br67 0.64 9.18 14.28", "the path's end": "Cu49 -0.02 5.83 12.12; Cu52 1.28 3.67 12.22; Cu53 2.55 5.82 12.06; Cu54 1.28 7.98 12.23; Cu55 -0.03 10.18 12.10; Cu56 3.77 3.63 12.12; Cu65 1.38 5.92 14.19; Br66 1.54 3.68 14.67; Br67 1.71 8.14 14.64"}, "run_times": ["search for an adatom's site with the learned potential PET-MAD and D3(BJ), 2 runs (70 atoms): 451 to 468 s each on 16 vCPUs (Intel Xeon).", "r²SCAN+rVV10 relaxation, with the learned potential PET-MAD choosing the steps, 10 runs (67 to 70 atoms): 100 to 533 s each on 16 vCPUs (AMD EPYC, Intel Xeon).", "r²SCAN+rVV10 single point, with a search for lower electronic states, 13 runs (67 to 70 atoms): 422 to 954 s each on 16 vCPUs (AMD EPYC, Intel Xeon).", "r²SCAN+rVV10 relaxations of a molecule in the DFT code, from several shapes and spins (3 atoms): 706 s on 8 vCPUs (AMD EPYC).", "starts for a second search with the learned potential PET-MAD and D3(BJ), 2 runs (70 atoms): 196 to 344 s each on 8 vCPUs (AMD EPYC, Intel Xeon).", "searches for saddles and their ends with a learned potential, and not DFT, 6 runs (70 atoms): 3 to 57 s each on one shared H100.", "single points on a second search's paths with the learned potential PET-MAD and D3(BJ), 2 runs (70 atoms): 55 to 70 s each on 4 vCPUs (AMD EPYC).", "search for the step's paths with the learned potential PET-MAD and D3(BJ), 2 runs (70 atoms): 707 to 1,015 s each on 16 vCPUs (AMD EPYC).", "r²SCAN+rVV10 search for saddles and their ends in the DFT code, with the learned potential PET-MAD choosing the steps (70 atoms): 2,456 s on 16 vCPUs (AMD EPYC).", "relaxations with the learned potential PET-MAD and D3(BJ) (67 atoms): 283 s on 8 vCPUs (AMD EPYC).", "r²SCAN+rVV10 relaxation of a molecule in the DFT code, with the learned potential PET-MAD choosing the steps, 2 runs (3 atoms): 113 to 362 s each on 8 vCPUs (AMD EPYC, Intel Xeon).", "r²SCAN+rVV10 single point of a molecule in the DFT code, with a search for lower electronic states, 2 runs (3 atoms): 22 to 84 s each on 8 vCPUs (AMD EPYC).", "rev-vdW-DF2 single point of a molecule in the DFT code, with a search for lower electronic states (3 atoms): 70 s on 8 vCPUs (AMD EPYC).", "RPBE single point of a molecule in the DFT code, with a search for lower electronic states (3 atoms): 52 s on 8 vCPUs (AMD EPYC).", "rev-vdW-DF2 single point, with a search for lower electronic states, 2 runs (70 atoms): 284 to 453 s each on 16 vCPUs (AMD EPYC, Intel Xeon).", "RPBE single point, with a search for lower electronic states, 2 runs (70 atoms): 211 to 328 s each on 16 vCPUs (AMD EPYC).", "rev-vdW-DF2 single points on 3 structures in the DFT code, with a search for lower electronic states (70 atoms): 949 s on 16 vCPUs (AMD EPYC).", "RPBE single points on 3 structures in the DFT code, with a search for lower electronic states (70 atoms): 700 s on 16 vCPUs (AMD EPYC).", "r²SCAN+rVV10 force constants by finite differences in the DFT code, 4 runs (67 to 70 atoms): 868 to 2,502 s each on 16 vCPUs (AMD EPYC, Intel Xeon).", "r²SCAN+rVV10 force constants by finite differences in the DFT code (3 atoms): 214 s on 8 vCPUs (AMD EPYC).", "relaxations with a learned potential, and not DFT (70 atoms): 1 s on one shared H100."]}